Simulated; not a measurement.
{"formula": "Na5CrCl8", "space_group": "Cmmm", "property": "electric field gradients and quadrupole couplings", "method": {"name": "r²SCAN+U+rVV10 (U = 1 eV on Cr)", "program": "dft", "known_error": "In our tests on 74 crystals, none a known magnet or with a U, 83 quadrupole couplings lay typically 10% from the measured ones, but small ones can be far off, and in four salts with nearly degenerate d orbitals Fe's Mössbauer splittings were mostly 1.6 to 3 times too large."}, "notes": ["The gradients are for atoms at rest. Vzz is the tensor's principal value of largest size. A coupling is the size of eQVzz/h, for the isotope's tabulated quadrupole moment Q (Stone, IAEA, INDC(NDS)-0833, 2021). A site's number counts its element's sites in the structure's order.", "The gradients are those of the magnetic state, whose order, uneven filling of the orbitals or slight distortion can give a site a gradient or an asymmetry that the structure's symmetry forbids. Where it makes a site's atoms differ, the largest is given. An NQR line leaves out the hyperfine field of that order, which would split it.", "The remaining notes are on the crystal's structure and ground state.", "In our tests on five chlorides and bromides, the gap in r²SCAN with a U was up to 1.5 eV too narrow.", "r²SCAN+U+rVV10 can choose the wrong magnetic order, or give one to a crystal that really has none."], "caution": "The crystal's structure or ground state is in some doubt; see the notes after the results.", "values": {"sites": {"Na1": {"Vzz_1e21_V_per_m2": 0.69, "asymmetry": 0.55, "isotope": "23Na", "quadrupole_coupling_size_MHz": 1.73, "highest_NQR_line_MHz": 0.91}, "Na2": {"Vzz_1e21_V_per_m2": 0.193, "asymmetry": 0.7, "isotope": "23Na", "quadrupole_coupling_size_MHz": 0.486, "highest_NQR_line_MHz": 0.262}, "Cr": {"Vzz_1e21_V_per_m2": 1.32, "asymmetry": 0.04, "isotope": "53Cr", "quadrupole_coupling_size_MHz": 4.79, "highest_NQR_line_MHz": 2.4}, "Cl1": {"Vzz_1e21_V_per_m2": -1.36, "asymmetry": 0.08, "Vzz_axis": "along b (towards a neighbouring Na)", "isotope": "35Cl", "quadrupole_coupling_size_MHz": 2.69, "highest_NQR_line_MHz": 1.35}, "Cl2": {"Vzz_1e21_V_per_m2": 9.76, "asymmetry": 0.0, "Vzz_axis": "along b (towards a neighbouring Cr)", "isotope": "35Cl", "quadrupole_coupling_size_MHz": 19.3, "highest_NQR_line_MHz": 9.64}, "Cl3": {"Vzz_1e21_V_per_m2": 11.0, "asymmetry": 0.25, "Vzz_axis": "towards a neighbouring Cr", "isotope": "35Cl", "quadrupole_coupling_size_MHz": 21.8, "highest_NQR_line_MHz": 11.0}}}, "structure": {"cell": {"a": 7.763, "b": 10.914, "c": 7.816}, "sites": [["Na", "2a", 0, 0, 0], ["Na", "8m", 0.25, 0.25, 0.2427], ["Cr", "2d", 0, 0, 0.5], ["Cl", "4i", 0, 0.2505, 0], ["Cl", "4j", 0, 0.2187, 0.5], ["Cl", "8o", 0.2173, 0, 0.287]], "relaxed_in": "r²SCAN+U+rVV10 (U = 1 eV on Cr)", "starting_structure": "a calculated one, made by putting other elements into a structure from the Materials Project or the Crystallography Open Database and relaxing it with the learned potential PET-OMat"}, "ground_state": {"method": "r²SCAN+U+rVV10", "program": "dft", "energy_above_hull_meV_per_atom": 12, "magnetic_order": "ferromagnetic", "kind_of_order_is_decided_in_this_method": false}, "notes_on_the_results": {"notes": ["By Löwdin's projections, Cl1's p orbital along the axis of Vzz holds 1.95 electrons, and the two across it 1.92 each on average; Cl2's p orbital along the axis of Vzz holds 1.75 electrons, and the two across it 1.93 each on average; Cl3's p orbital along the axis of Vzz holds 1.74 electrons, and the two across it 1.93 each on average. These counts move charge from anions to cations, so they compare only between sites with like neighbours, and to about 0.03 electron. In our tests an imbalance of under 0.2 electron followed the gradient poorly.", "The remaining notes are on the crystal's structure and ground state.", "The magnetic order is undecided, since the lowest states are too close to rank with confidence."]}, "run_times": {"this_property": ["r²SCAN+U+rVV10 single point with electric field gradients (14 atoms, 128 k-points, spin-polarised): 27 s on 16 vCPUs (Intel Xeon).", "r²SCAN+U+rVV10 single point (14 atoms, 128 k-points, spin-polarised): 26 s on 16 vCPUs (Intel Xeon).", "Together these used 14 vCPU-minutes."]}}